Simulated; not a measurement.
{"material": "amorphous Hf₄₈Sr₂₂La₂₀Ba₁₀ oxide", "nominal_atomic_percent": {"Ba": 3.88, "Hf": 18.6, "La": 7.75, "O": 61.24, "Sr": 8.53}, "how_its_cells_were_made": "The learned potential PET-MAD-S 1.6 cooled 6 melts of about 102 atoms (starting temperature 4400 to 4500 K) at 96 to 99 K/ps, with its pressure corrected to DFT's, to 45% of their starting temperature, and then to 300 K in a few ps. VASP, in r²SCAN+rVV10 without spin, then relaxed each glass's atoms and volume at 0 K. Springs kept the hot anions from pairing. So fast a quench leaves more disorder than a real glass has, and the composition may really crystallise or unmix.", "cell": "Number 3 of 6. One cell's values scatter about the glass's.", "atoms_in_the_cell": {"Ba": 4, "Hf": 19, "La": 8, "O": 63, "Sr": 9}, "structure": {"method": "A learned potential's quench, last relaxed in r²SCAN+rVV10 by our DFT code.", "cubic_cell_side_angstrom": 11.816, "positions_angstrom": {"Ba": [[0.14, 3.85, 5.0], [0.11, 5.52, 10.03], [11.62, 7.96, 5.18], [5.37, 9.28, 2.63]], "Hf": [[5.16, 10.75, 11.0], [3.54, 3.62, 3.2], [6.5, 7.45, 11.53], [5.42, 1.76, 1.48], [3.64, 11.64, 8.37], [5.58, 5.98, 8.91], [5.38, 2.16, 9.58], [1.44, 9.88, 2.73], [2.85, 6.58, 4.16], [11.0, 9.12, 8.79], [7.15, 9.58, 8.65], [0.36, 5.18, 1.73], [1.08, 10.99, 6.56], [8.0, 9.72, 5.59], [6.18, 5.44, 2.49], [8.73, 5.35, 11.52], [0.76, 1.89, 1.11], [8.49, 3.66, 5.45], [1.32, 10.7, 10.67]], "La": [[8.55, 3.51, 8.82], [10.53, 11.64, 3.03], [6.12, 6.52, 5.55], [11.21, 8.32, 0.33], [3.29, 4.33, 11.09], [2.24, 7.25, 8.0], [9.76, 0.68, 6.79], [2.68, 0.74, 4.11]], "O": [[3.77, 6.4, 10.02], [10.48, 5.82, 0.65], [0.3, 1.05, 6.38], [6.3, 7.88, 9.51], [4.4, 6.36, 7.3], [1.97, 4.06, 9.0], [9.54, 2.4, 4.4], [1.12, 6.63, 0.45], [8.95, 3.41, 11.29], [5.09, 3.81, 1.9], [5.16, 11.66, 0.91], [10.57, 1.1, 1.1], [5.25, 6.56, 1.08], [8.14, 10.79, 7.31], [7.26, 1.53, 2.04], [11.04, 9.4, 2.36], [6.4, 10.41, 4.67], [7.91, 5.08, 1.63], [1.85, 6.12, 5.77], [0.96, 0.23, 2.47], [2.23, 5.12, 2.73], [2.66, 3.02, 4.89], [1.17, 0.8, 11.21], [9.04, 8.07, 5.16], [4.29, 7.81, 4.63], [0.67, 10.52, 4.61], [8.34, 7.59, 0.34], [9.48, 5.57, 9.65], [4.52, 5.25, 4.08], [9.08, 8.75, 8.96], [0.87, 8.49, 9.98], [4.94, 4.07, 9.14], [11.47, 7.4, 7.85], [7.08, 10.65, 10.37], [3.25, 10.11, 10.3], [4.92, 2.64, 11.47], [10.15, 1.78, 8.82], [1.58, 11.47, 8.66], [2.63, 2.3, 1.93], [5.25, 8.99, 0.09], [6.77, 7.17, 3.36], [11.07, 10.37, 10.5], [3.06, 11.6, 6.34], [11.27, 5.91, 3.36], [1.42, 9.73, 0.68], [4.3, 0.56, 10.14], [1.78, 7.98, 3.21], [5.2, 10.41, 8.3], [1.02, 3.74, 0.07], [2.05, 9.14, 6.9], [4.76, 1.7, 3.45], [7.24, 1.76, 9.6], [9.05, 11.28, 4.76], [3.23, 10.47, 3.29], [7.02, 5.37, 7.58], [4.26, 1.67, 7.9], [11.7, 3.27, 2.4], [6.81, 5.61, 10.69], [7.21, 4.63, 4.3], [7.79, 2.27, 6.6], [6.8, 8.52, 6.82], [9.81, 4.52, 6.59], [11.08, 10.33, 7.24]], "Sr": [[3.49, 3.87, 7.07], [4.46, 9.63, 6.01], [3.03, 7.96, 11.7], [9.11, 7.01, 2.82], [0.72, 1.94, 9.02], [9.07, 6.74, 7.53], [6.89, 0.96, 4.45], [9.12, 0.65, 10.84], [9.2, 2.99, 1.94]]}}, "density": {"method": "The volume that VASP's r²SCAN+rVV10 gave after the learned potential's quench.", "known_error": "It was 4% from the measured density (root mean square) in 45 oxide glasses and dense films.", "g_per_cm3": 6.89}, "thermal_conductivity": {"method": "Calculated by the harmonic theory of Allen and Feldman, in r²SCAN+rVV10 without spin, by our plane-wave PAW DFT code. That relaxed the cell's atoms again at its volume, to 0.003 eV/Å, and found its force constants by perturbation theory, at 500 eV and Γ. They were interpolated to 4×4×4 wavevectors, with the long-ranged forces of the Born charges. A mode's diffusivity sums its couplings to the others by the heat flux, and we gave that sum's delta function a Gaussian's standard deviation of 0.84 meV, which is four spacings of the lower half of the modes. The modes have Bose–Einstein statistics, and the structure is frozen at every temperature. Anharmonicity, the long free paths of sound waves, any electrons' heat and a film's interfaces are left out.", "known_error": "It usually reads low, and it failed its check on films. For about 55 bulk oxide glasses at room temperature, it gave a median 0.8 of the measured value, and 0.65 to 1.1 for eight in ten. About a quarter of those were measured as diffusivities, which we multiplied by our own heat capacities. For 19 oxide and nitride films the median was 0.8 too, but that range was 0.5 to 1.6, and it predicted the changes between one laboratory's films no better than assuming none. In–Zn and In–Ga–Zn oxides read 0.45 to 0.75, and no oxide of Hf or Zr could be checked. Other temperatures are nearly unchecked, and the cold values can be much lower still, as Si₃N₄'s was at 100 K.", "at_300_k_w_per_m_k": 0.65, "along_x_y_and_z_at_300_k_w_per_m_k": [0.657, 0.648, 0.645], "by_temperature_w_per_m_k": {"100 K": 0.376, "150 K": 0.486, "200 K": 0.562, "250 K": 0.614, "300 K": 0.65, "400 K": 0.694, "500 K": 0.717, "600 K": 0.731}}, "dielectric_response": {"method": "Perturbation theory in r²SCAN+rVV10 by our DFT code, on a shifted 2×2×2 mesh, with the ions' part from the harmonic modes at Γ. One soft mode can dominate that part in a cell.", "known_error": "These weren't themselves checked against measurements. In 356 oxide cells both constants were a median 2% above those of a method in VASP, whose static constant erred by about 25% against measured oxides. That one was 1.6 to 1.8 times too high for five of nine films with much La or Zr, and only 0.4 to 0.6 of the four highest measured constants, those of Nb₂O₅, SrTa₂O₆, LaLuO₃ and a bismuth borate.", "electronic_dielectric_constant": 3.79, "static_dielectric_constant": 16.7, "mean_born_charges_e": {"Ba": 2.69, "Hf": 4.56, "La": 4.05, "O": -2.42, "Sr": 2.52}}, "run_times": ["r²SCAN+rVV10 relaxation, perturbation theory with a field and Allen–Feldman sums in our DFT code (103 atoms): 1,182 s on 16 vCPUs (AMD EPYC)."]}